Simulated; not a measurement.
{"step": "Si3H8* → SiH3SiH2* + SiH3*", "covered_by": "Si*, 25 in the cell, or 15.8 a nm²", "face": "PtSi(011)", "about": "Part of a network of reactions for the thermal atomic layer deposition of PtSi on itself. The slab was cut from the crystal at rev-vdW-DF2's lattice (a = 5.657, b = 3.626, c = 5.967 Å), and is 8.2 Å thick, with its lowest 50% of atoms held and Si outermost. In rev-vdW-DF2 it had the lowest surface energy of 37 endings of 9 low-index faces that aren't polar, each in its smallest cell, at chemical potentials midway between those of the film's equilibria with its two neighbouring solids. In rev-vdW-DF2's tests of this slab with Cl, CO and an adatom, a finer k-mesh than the energies' moved an energy of adsorption by up to 0.02 eV (1.4%), and more held layers by 0.11 eV (9.7%), where the percentages are of those energies' mean size.", "method": "Plane-wave PAW DFT in our DFT code. rev-vdW-DF2 made the structures and vibrations, from starts that learned potentials proposed, and r²SCAN+rVV10, optB88-vdW and RPBE are single points on those structures. optB88-vdW is close kin to rev-vdW-DF2, so their agreement shows little. RPBE has no dispersion, so it binds large fragments too weakly, to the slab and to each other. A star marks what is adsorbed. Energies are electronic, with no zero-point energy unless they say so. PET-MAD ran with D3 dispersion. The slab is Pt48Si48, with its lowest 48 atoms held, in a cell of 1.58 nm² by 30 Å, with a dipole correction. Its k-mesh is 2×2 shifted for structures and 2×2 shifted for energies, which are extrapolated from a Gaussian smearing of 0.2 eV. Each energy had a search for lower electronic states. rev-vdW-DF2's also tested for a magnet, and the other methods have spin only where it found one. In a bond or a structure the slab's atoms are marked (s) and the layer's (l), and z is from the slab's highest atom under the layer alone. Atoms count as bonded within 1.22 times the sum of their covalent radii plus 0.1 Å, and hollows of different stacking aren't told apart. Wavenumbers are with the slab held still, so by the reduced mass the stretch of a bond to one of its atoms is too low, by up to about half where that atom is much the lighter. The layer is held still too, so the stretch of a heavy atom's bond to one of its light atoms can be several times too low. The layer serves as the surface. Its atoms stay near their places in the lowest arrangement found in which all touch the slab, and none of the slab's moves by over about 1.8 Å. Each energy is taken against that layer alone. Whatever the equation names is added to the whole layer. Whether such a layer would form, or last at a process's temperature, isn't tested here. Each reactant and product is at its lowest found, in a cell of its own with the whole layer. But Si3H8* was sought by landing the free molecule, so a lower form may lie behind a barrier. A path may pass through such a form, and the values still count from the given one.", "the_layer_alone_in_rev-vdW-DF2": {"copies_by_their_bonds": {"Si to 1 Pt and 1 Si": 13, "Si to 1 Si": 7, "Si to 1 Pt and 2 Si": 2, "Si to 2 Pt and 1 Si": 2, "no bond to the slab": 1}, "contacts_of_bonding_length_between_copies": {"Si–Si": 39}, "it_rebuilds_the_face": "It moves atoms of the slab by up to about 0.8 Å."}, "search": "The learned potential PET-MAD began 18 scans and 40 guesses with the bonds half made, and refined the lowest. DFT tried 3 of its lowest paths, and a lower one may exist. Moves between sites are taken to be faster than the step.", "known_errors": ["Against 15 barriers of small molecules on Ru, Rh, Ir and NiAl, derived from measurements (three are those of functionals that match molecular beams, one of them RPBE), the mean absolute error was 0.41 eV (46% of the mean size) in rev-vdW-DF2, 0.50 (55%) in r²SCAN+rVV10, 0.35 (39%) in optB88-vdW and 0.16 (18%) in RPBE. On average rev-vdW-DF2 put the 7 from the gas 0.56 eV (77%) too low, the 5 splittings on the surface 0.29 eV (31%) too low and the 3 recombinations 0.28 eV (22%) too high. In rev-vdW-DF2, 29 differences between them of over 0.2 eV (0.87 on average) were 58% off, and 86% had the right sign. So rev-vdW-DF2 missed our pass mark (0.2 eV and 25%, with differences under 50% off and 85% right in sign). RPBE met it. Trends between faces are barely tested. No measured case had a halogen, a precursor or a large ligand, or was on Mo or a silicide.", "That check is of clean faces. Among spectators only two values were checked, water's binding among O on Ru and CO's barrier to burning among O on Rh (with 0.44 of a layer, against the measured 0.5), and the mean absolute error was 0.18 eV (20% of the mean size) in rev-vdW-DF2, 0.33 (37%) in r²SCAN+rVV10, 0.18 (21%) in optB88-vdW and 0.27 (30%) in RPBE. These are too few for a pass.", "A lower arrangement may exist. A fragment that is no step's reactant has seldom had such a start.", "Of 161 random states and tops on covered faces, a search twice as long from another seed found one lower by over 0.1 eV for 29 (18%), by 1.12 eV at most, and only a higher one for 25. It found one for 1 of the 2 that had none.", "In 14 random cases with no spin in the narrower cells, VASP's r²SCAN+rVV10 gave the saddles' heights over their two ends within 0.008 eV of this program's on average (1.0% of their mean size), and 0.04 eV at worst."], "outcome": "The top is a saddle that was converged on DFT's forces, with a negative curvature along its mode. DFT relaxations from its two sides gave the structures before and after it. Those could stop at 0.05 eV/Å, so either may be a shelf and no true minimum.", "top_above_the_reactants_eV": {"covered": {"rev-vdW-DF2": 1.0, "r²SCAN+rVV10": 1.12, "optB88-vdW": 1.03, "RPBE": 1.15, "range": "0.15 eV, 14% of their mean size (0.12 eV without RPBE)"}, "clean": {"rev-vdW-DF2": 0.59, "r²SCAN+rVV10": 0.54, "optB88-vdW": 0.68, "RPBE": 0.85}}, "top_above_the_free_molecule_eV": {"covered": {"rev-vdW-DF2": 0.44, "r²SCAN+rVV10": 0.59, "optB88-vdW": 0.37, "RPBE": 1.47, "range": "1.10 eV, 153% of their mean size (0.22 eV without RPBE)", "signs": "agree"}, "clean": {"rev-vdW-DF2": 0.11, "r²SCAN+rVV10": 0.02, "optB88-vdW": 0.09, "RPBE": 1.15}}, "top_above_the_products_eV": {"covered": {"rev-vdW-DF2": 2.47, "r²SCAN+rVV10": 2.55, "optB88-vdW": 2.72, "RPBE": 2.45, "range": "0.27 eV, 11% of their mean size (0.25 eV without RPBE)"}, "clean": {"rev-vdW-DF2": 2.16, "r²SCAN+rVV10": 2.4, "optB88-vdW": 2.2, "RPBE": 2.37}}, "reaction_energy_eV": {"covered": {"rev-vdW-DF2": -1.47, "r²SCAN+rVV10": -1.43, "optB88-vdW": -1.69, "RPBE": -1.3, "range": "0.39 eV, 26% of their mean size (0.26 eV without RPBE)", "signs": "agree"}, "clean": {"rev-vdW-DF2": -1.57, "r²SCAN+rVV10": -1.86, "optB88-vdW": -1.52, "RPBE": -1.52}}, "rise_of_the_top_from_the_clean_face_eV": {"rev-vdW-DF2": 0.34, "r²SCAN+rVV10": 0.56, "optB88-vdW": 0.28, "RPBE": 0.32, "range": "0.28 eV, 75% of their mean size (0.28 eV without RPBE)", "signs": "agree"}, "rates": {"about": "By transition-state theory, at kT/h over the highest in free energy of the top and the two sides, with no tunnelling, diffusion or count of equivalent paths. Where two fragments meet, a constant is per site, and is to be multiplied by both coverages. The adsorbate's atoms vibrate harmonically on a rigid slab, with imaginary modes and those under 50 cm⁻¹ raised to that, which understates the entropy of what is loosely bound. They leave out the layer's own vibrations and the entropy of its arrangements.", "°C": [200, 300, 400], "forward": {"rev-vdW-DF2_zero_point_change_to_the_top_eV": -0.04, "rev-vdW-DF2_prefactor_over_the_top_at_300_°C_per_s": "1.3e+12", "log10_rate_constant_per_s": {"rev-vdW-DF2": [1.8, 3.6, 4.9], "r²SCAN+rVV10": [0.5, 2.6, 4.0], "optB88-vdW": [1.5, 3.4, 4.7], "RPBE": [0.2, 2.3, 3.8], "range": [1.6, 1.3, 1.1], "range_without_RPBE": [1.3, 1.0, 0.9]}}, "backward": {"rev-vdW-DF2_zero_point_change_to_the_top_eV": -0.05, "rev-vdW-DF2_prefactor_over_the_top_at_300_°C_per_s": "2.3e+12", "log10_rate_constant_per_s": {"rev-vdW-DF2": [-13.5, -8.9, -5.7], "r²SCAN+rVV10": [-14.3, -9.6, -6.3], "optB88-vdW": [-16.2, -11.2, -7.6], "RPBE": [-13.3, -8.8, -5.6], "range": [2.9, 2.4, 2.0], "range_without_RPBE": [2.7, 2.3, 1.9]}}, "from_the_gas": {"about": "Of an ideal gas that is trapped at every collision, and then either leaves or takes this step, on 15 sites a nm².", "collisions_per_site_and_s_at_10_Pa": [8400.0, 7600.0, 7000.0], "log10_chance_per_collision": {"rev-vdW-DF2": [-9.1, -8.2, -7.5], "r²SCAN+rVV10": [-10.6, -9.4, -8.5], "optB88-vdW": [-8.3, -7.5, -6.9], "RPBE": [-20.1, -17.2, -15.2], "range": [11.8, 9.7, 8.3], "range_without_RPBE": [2.3, 1.9, 1.6]}}}, "in_rev-vdW-DF2": {"apart": {"Si3H8*": "no bond to the slab", "SiH3SiH2*": "Si to 1 Si", "SiH3*": "Si to 1 Si"}, "along_the_path": {"before": {"eV_against_the_top_on_the_structures_mesh": -0.96, "parting_Si1–Si5_Å": 2.35, "bonded": "no bond to the slab"}, "top": {"eV_against_the_top_on_the_structures_mesh": 0.0, "parting_Si1–Si5_Å": 2.62, "bonded": "Si to 1 Si"}, "after": {"eV_against_the_top_on_the_structures_mesh": -0.93, "parting_Si1–Si5_Å": 3.64, "bonded": "Si to 1 Si (×2)"}}, "at_the_top": {"bonds_to_the_slab_Å": {"Si1–Si(l)": [2.5]}, "own_bonds_Å": {"Si1–H2": 1.51, "Si1–H3": 1.51, "Si1–H4": 1.5, "Si1–Si5": 2.62, "Si5–H6": 1.5, "Si5–H7": 1.5, "Si5–Si8": 2.35, "Si8–H9": 1.49, "Si8–H10": 1.49, "Si8–H11": 1.5}, "bader_charge_e": 0.01, "bader_charges_e": {"Si1": 1.9, "Si5": 1.2, "Si8": 2.0}, "work_function_eV": {"the_layer_alone": 4.58, "with_it": 4.51}, "wavenumbers_cm-1": "235i 34 42 56 78 106 113 130 206 238 348 373 408 444 491 502 588 604 825 837 852 887 895 903 930 1988 2057 2073 2095 2128 2137 2139 2161", "structure_Å": "Si1 0.00 0.00 4.59; H2 -0.09 1.36 3.92; H3 0.94 0.26 5.74; H4 -1.35 -0.34 5.13; Si5 1.17 -2.32 4.85; H6 0.45 -2.40 6.17; H7 0.93 -3.64 4.17; Si8 3.45 -1.91 5.25; H9 3.61 -0.52 5.78; H10 4.28 -2.06 4.02; H11 3.95 -2.88 6.27; Si(l) -0.02 -1.13 2.36"}}, "notes": ["Si3H8* is taken as it lands from the gas, with no full bond from its Si to the slab. A form with one may be much lower, and may be the one in which it lands on another face.", "In RPBE the reactant lies above the free molecule at this structure, so barriers and rates from that state mean little there."], "doubts": ["Some of these results are doubtful; see the notes after them."], "notes_on_the_results": {"doubts": ["SiH3SiH2* moves distant atoms of the slab or the layer by up to 0.87 Å, so its energy may include a change of the face itself.", "SiH3* moves distant atoms of the slab or the layer by up to 0.88 Å, so its energy may include a change of the face itself."]}, "run_times": ["a search for a fragment's layers with the learned potential PET-MAD (124 atoms): 2,722 s on 16 vCPUs (AMD EPYC).", "anneals by molecular dynamics, and relaxations with a learned potential, and not DFT (121 atoms): 119 s on one shared H100.", "relaxations with a learned potential, and not DFT (121 atoms): 1 s on one shared H100.", "rev-vdW-DF2 relaxation of a slab in our DFT code, 5 runs (121 atoms): 138 to 294 s each on 16 vCPUs (AMD EPYC, Intel Xeon).", "rev-vdW-DF2 single point on a slab in our DFT code, with a search for lower electronic states, 4 runs (121 to 132 atoms): 53 to 525 s each on 16 vCPUs (AMD EPYC, Intel Xeon).", "a search for a fragment's poses with the learned potential PET-MAD (132 atoms): 710 s on 16 vCPUs (AMD EPYC).", "a search for a step's saddles with the learned potential PET-MAD (132 atoms): 1,513 s on 16 vCPUs (AMD EPYC).", "rev-vdW-DF2 search for a saddle and its ends in our DFT code, with the learned potential PET-MAD choosing the steps (132 atoms): 4,221 s on 16 vCPUs (Intel Xeon).", "r²SCAN+rVV10 single point on a slab in our DFT code, with a search for lower electronic states, 2 runs (121 to 132 atoms): 322 to 326 s each on 16 vCPUs (AMD EPYC, Intel Xeon).", "optB88-vdW single point on a slab in our DFT code, with a search for lower electronic states, 2 runs (121 to 132 atoms): 74 to 169 s each on 16 vCPUs (Intel Xeon).", "RPBE single point on a slab in our DFT code, with a search for lower electronic states, 2 runs (121 to 132 atoms): 31 to 65 s each on 16 vCPUs (AMD EPYC).", "rev-vdW-DF2 force constants of an adsorbate by finite differences in our DFT code, 2 runs (132 atoms): 644 to 1,986 s each on 16 vCPUs (AMD EPYC, Intel Xeon)."]}